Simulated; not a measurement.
{"formula": "Mn3Ge", "space_group": "P6_3/mmc", "property": "relaxed structure and ground state", "method": {"name": "r²SCAN+D4", "program": "dft", "in_general": "The crystal is relaxed with density functional theory in a plane-wave PAW code, using r²SCAN+D4, with spin. That is r²SCAN, a meta-GGA functional, with the D4 correction for dispersion forces. DFT starts from a learned potential's guess (PET-MAD or PET-OMat) where that lies near the starting structure, and from the starting structure too where the guess goes far. A few collinear magnetic orders are tried wherever a moment survives, and the relaxation keeps the starting symmetry unless such an order lowers it. All this is at 0 K, for perfectly ordered crystals, without zero-point energy, spin–orbit coupling or a Hubbard U. D4 adds an attraction between pairs of atoms, whose strength goes by their elements, their numbers of neighbours and their estimated charges, and a term for triples. For many elements the pairs' strength can change abruptly with the number of neighbours, which put steps of up to 40 meV per atom in the energies of their measured crystals as we scaled the cells. Such steps turned up with Be, Na, Mg, K, Ca, Cr, Mn, Fe, Co, Ni, Rb, Sr, Tc, Ru, Pd, In, Sn, Cs, Ba, Eu, Re, Os, Tl and Pb, though seldom with some of them. Smaller ones, of up to about 7 meV per atom, also turned up with some of the other elements, most often Mo and W.", "caveats": ["In our tests, without D4, r²SCAN made most magnetic metals' net moments too large, a few by over half. A weak moment can be several times too large, and even a large one may not be real.", "Real crystals have a little extra Mn on the Ge sites. This is the ideal Mn₃Ge."]}, "notes": ["In our tests, without D4, r²SCAN made most magnetic metals' net moments too large, a few by over half. A weak moment can be several times too large, and even a large one may not be real.", "The dispersion term of r²SCAN+D4 can change abruptly with an atom's number of neighbours. As we scaled measured crystals' cells, this put steps of up to 36 meV per atom in the energies of some with Mn. We didn't check this crystal or its elements' references for such a step. One could make its cell and energy wrong."], "caution": "Some of these results are doubtful; see the notes after them.", "values": {"volume_Å3_per_atom": 13.45, "density_g_per_cm3": 7.33, "formation_energy_eV_per_atom": -0.138, "band_gap_eV": 0.0, "magnetic_order": "ferrimagnetic", "net_spin_moment_μB_per_formula_unit": 2.58, "largest_atomic_spin_moment_μB": 3.61}, "structure": {"cell": {"a": 5.322, "c": 4.387}, "sites": [["Mn", "6h", 0.834, 0.668, 0.25], ["Ge", "2c", "1/3", "2/3", 0.25]], "relaxed_in": "r²SCAN+D4", "starting_structure": "a calculated one from the Materials Project", "before_relaxation": {"space_group": "P6_3/mmc", "cell": {"a": 5.178, "c": 4.178}, "sites": [["Mn", "6h", 0.8387, 0.6774, 0.25], ["Ge", "2c", "1/3", "2/3", 0.25]]}}, "notes_on_the_results": {"notes": ["Relaxed Mn₃Ge: space group P6_3/mmc, 8 atoms in the primitive cell, 13.45 Å³ per atom, 7.33 g/cm³", "Neighbours: Mn has 8 Mn (2 at 2.65 and 6 at 2.67 Å) and 4 Ge (2 at 2.66 and 2 at 2.68 Å) [anticuboctahedron]. Ge has 12 Mn (6 at 2.66 and 6 at 2.68 Å) [anticuboctahedron]. The shortest Ge–Ge distance is 3.78 Å.", "Formation energy: −0.138 eV per atom, from antiferromagnetic δ-Mn (space group Im-3m, not its usual form) and Ge (space group Fd-3m).", "Magnetism: ferrimagnetic, with a net moment of 2.58 μB per formula unit (μ₀M = 0.559 T). Spins are opposed in 2/3 of the Mn–Mn pairs at 2.65 Å and in 2/3 at 2.67 Å. The moments within atomic spheres, whose radii are about 0.4 of each atom's shortest bond and so grow with it, are Mn 3.12 and −3.61; Ge −0.07 μB.", "This is the lowest state found from 14 collinear starts. On the structure relaxed from parallel spins, rougher runs with fewer k-points give the states these energies in meV per Mn, by the share of Mn–Mn pairs that are opposed: this order (2/3 at 2.66 Å, 2/3 at 2.69 Å and none at 3.78 Å), −76; none at 2.66 Å, 2/3 at 2.69 Å and 2/3 at 3.78 Å, −49; 2/3 at 2.66 Å, all at 2.69 Å and 1/3 at 3.78 Å, −47; 2/3 at 2.66 Å, half at 2.69 Å and half at 3.78 Å, −41; parallel, 0. With each relaxed and with the full k-points, this state lies 91 meV per Mn below parallel spins. The list leaves out further states, from −32 up.", "By our own fit to the orders' energies, the couplings compete. So a non-collinear order, which this search leaves out, is likely to be lower.", "This order strains the crystal by up to 0.6% and shifts atoms by up to 0.06 Å, which is averaged out in the structure above.", "Band gap (r²SCAN+D4): none, so it is a metal. The density of states at the Fermi level, averaged over about 0.1 eV, is 0.54 per eV per atom. Its spin polarisation is 27%, in favour of the minority spin."], "on_the_method": {"caveats": ["Its ground state is ferrimagnetic by opposed spins, unequal in size or number, on sites that are all alike in the starting structure."]}}, "run_times": {"this_calculation": ["r²SCAN+D4 single point, 11 runs (8 atoms, spin-polarised): from 28 s (392 k-points, light settings) to 2.3 min (150 k-points) on 4 vCPUs, summing to 11 min.", "r²SCAN+D4 single point, 9 runs (spin-polarised): from 15 s (16 atoms, 192 k-points, light settings) to 44 s (8 atoms, 1,200 k-points) on 16 vCPUs, summing to 3.5 min.", "r²SCAN+D4 relaxation, with its SCF unconverged (8 atoms, 576 k-points, spin-polarised, 3 steps): 59 s on 16 vCPUs (AMD EPYC).", "r²SCAN+D4 relaxation, 4 runs (spin-polarised): from 13 s (8 atoms, 441 k-points, 2 steps) to 3.0 min (8 atoms, 576 k-points, 10 steps) on 16 vCPUs (AMD EPYC), summing to 5.3 min.", "r²SCAN+D4 single point with band energies (8 atoms, 1,200 k-points, bands at 316 k-points, spin-polarised): 33 s on 16 vCPUs (AMD EPYC).", "Together these used 3.5 vCPU-hours."]}}